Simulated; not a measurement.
{"formula": "BaF2", "space_group": "Pnma", "property": "point defect", "of": {"defect": "O on F's site", "site": ["F", "4c", 0.3578, 0.25, 0.4308]}, "method": {"name": "r²SCAN supercell at one k-point, searched from several starting structures in PBEsol, relaxed in VASP, given its energies by single points in our DFT code, corrected for its size, and set against HSE06's band edges", "program": "VASP 6.6.1 for the supercells' structures, with our DFT code for their energies, our DFT code for the band edges and the permittivity, and pydefect 0.10.1 for the correction", "known_error": "Twenty-four acceptors' levels were 0.26 eV from measured ones on average, and mostly too deep; formation energies were 0.5 eV off for Schottky and Frenkel pairs, nearly all in halides, and a like calculation of neutral oxygen vacancies was 0.8 eV off. All those tests but the oxygen vacancies' had VASP's energies for the supercells, and not our DFT code's. The cells weren't relaxed again in our DFT code, which would usually change the energies only slightly. A capture's relaxation and emission peak are more sensitive to that."}, "notes": ["The remaining notes are on the crystal's structure and ground state.", "A real form can lie above another if it is made at high pressure or temperature. DFT can also misrank two forms, as r²SCAN puts rutile above anatase, and hcp Co above bcc.", "The gap of a halide in r²SCAN is typically 25 to 35% too narrow, by our tests."], "caution": "Some of these results are doubtful; see the notes after them.", "values": {"host_band_gap_eV": 9.12, "stable_charges": [2, 1, 0, -1], "transition_levels": [{"charges": "+2/+1", "above_valence_band_eV": 1.31, "below_conduction_band_eV": 7.8}, {"charges": "+1/0", "above_valence_band_eV": 1.9, "below_conduction_band_eV": 7.22}, {"charges": "0/-1", "above_valence_band_eV": 4.06, "below_conduction_band_eV": 5.06}], "formation_energy_with_fermi_level_at_valence_band_top_eV": {"+3": null, "+2": -1.88, "+1": null, "0": 1.34, "-1": 5.4}, "formation_energy_with_fermi_level_in_mid_gap_eV": 0.84, "growth_for_these_energies": {"favours_the_defect": "most", "chemical_potentials_from_elements_at_0_K_eV": {"O": -1.1, "F": -4.04}, "in_equilibrium_with": ["O₂ gas at 1000 K and 1 bar", "solid BaO from the Materials Project"]}, "unpaired_electrons": {"+2": 1, "+1": null, "0": 1, "-1": 0}, "capture_of_a_carrier": {"charge_before": 0, "captures": "electron", "zero_phonon_line_eV": 5.06, "relaxation_energy_eV": null, "mean_phonon_energy_meV": null, "huang_rhys_factor": null, "classical_barrier_to_nonradiative_capture_eV": null, "emission_peak_if_radiative_eV": null, "emission_width_at_300_K_eV": null}}, "structure": {"cell": {"a": 6.692, "b": 4.042, "c": 7.929}, "sites": [["Ba", "4c", 0.2492, 0.25, 0.1161], ["F", "4c", 0.3578, 0.25, 0.4308], ["F", "4c", 0.4699, 0.25, 0.8305]], "relaxed_in": "r²SCAN", "starting_structure": "a calculated one from the Materials Project"}, "ground_state": {"method": "r²SCAN", "program": "our DFT code", "energy_above_hull_meV_per_atom": 20, "magnetic_order": "none"}, "notes_on_the_results": {"notes": ["Charges from +3 to −1 were calculated, in a supercell of 48 atoms whose images lie 10.4 Å apart. There, at one mean-value k-point, away from Γ, VASP relaxed 23 defect structures with PBEsol, and then, with r²SCAN, the best at each charge that the defect held. A relaxation stops, often at its first step in the second functional, once it is predicted to gain under 4 meV more in the first or 8 meV in the second, and that gain is counted. One that runs out of steps may have up to 50 meV left. The size correction (after Kumagai and Oba) uses a static permittivity of 10.1 to 11.3 by axis. Of two sites it is on the one that is lowest at a charge of −1, by 0.01 eV in PBEsol. Its other charges were started only there, and on another site its levels may differ.", "Aligned by the mean electrostatic potential, HSE06's valence-band top lies 1.03 eV below r²SCAN's, and its conduction-band bottom 0.34 eV above r²SCAN's, whose gap is 7.75 eV with the supercell's settings. Unless it is said below, a deep level stays put while those edges move, so its depth changes by that edge's shift.", "The formation energies and levels are from single points in our DFT code with r²SCAN, at the same k-point, on the structures that VASP relaxed: the perfect cell's and the defect's at charges of +3, +2, +1, 0 and −1. The elements' energies are our DFT code's too, as the chemical potentials are. The structures, the spins, the orbitals that decide which states count and the relaxation that follows a capture are VASP's. So are r²SCAN's own gap and band edges above, and the energy by which the perfect crystal traps a carrier, which therefore compares only roughly with the energies here.", "At a charge of −1, it has 4 Ba at 2.49 to 2.54 Å and 6 F at 3.08 to 3.21 Å, where F had 4 Ba at 2.60 to 2.65 Å and 6 F at 2.98 to 3.12 Å. At a charge of 0, with one unpaired electron and 91% of the atoms' spin on one O, it has 4 Ba at 2.61 to 2.69 Å and 6 F at 2.94 to 3.12 Å, where F had 4 Ba at 2.60 to 2.65 Å and 6 F at 2.98 to 3.12 Å. At a charge of +1, with two unpaired electrons and 76% of the atoms' spin on one O, it has 6 F at 2.22 to 3.21 Å and 3 Ba at 2.68 to 2.76 Å, where F had 4 Ba at 2.60 to 2.65 Å and 6 F at 2.98 to 3.12 Å (of which 1 Ba is now 3.10 Å away), and lies 0.4 Å off the site. At a charge of +2, with one unpaired electron and 60% of the atoms' spin on one O, it has 3 F at 1.45 to 2.32 Å, where F had 4 Ba at 2.60 to 2.65 Å and 6 F at 2.98 to 3.12 Å (of which 4 Ba are now 2.81 to 5.10 Å away and 4 F are now 4.50 to 4.74 Å away), and lies 2.3 Å off the site.", "At a charge of +3 it or the atoms near it can rearrange, but the best such structure that was found didn't come out stable: it has 3 F at 1.52 to 1.75 Å, where F had 4 Ba at 2.60 to 2.65 Å and 6 F at 2.98 to 3.12 Å (of which 4 Ba are now 3.09 to 4.84 Å away and 4 F are now 4.21 to 4.47 Å away), and lies 2.0 Å off the site.", "At a charge of 0 the defect can capture an electron from the conduction-band bottom, which frees 5.06 eV. The energy that the atoms then give to phonons is too sensitive to the small forces that were left on the initial structure, so it isn't given, and nor is what follows from it. Any error in HSE06's gap passes into these energies. The electron is taken from its band's edge, though by this method it first traps itself in this crystal, by 0.57 eV, which would lower the zero-phonon line by as much.", "The spin isn't settled, since with no unpaired electrons the charge of +1 lies only about 0.06 eV higher than with two.", "F₂ and O₂ are taken as no richer than at 1000 K and 1 bar, and all else is at 0 K. With the Fermi level near enough to the valence-band top, or less than 3.72 eV below the conduction-band bottom, its energy is below zero, so it would form until it had pushed the Fermi level back.", "The size correction reaches 2.0 eV, so the energy at a charge of +3 is less sure. By this method, the last hole at a charge of +2 is bound hardly more deeply, if at all, than one that traps itself in the perfect crystal, which gains 1.56 eV with its self-interaction avoided. So it may belong or pass to the host, and that charge may not be stable. Each charge's spin was chosen at a k-point that splits degenerate levels, and in PBEsol unless another came close there, so a higher one may be the true one. At a charge of +2 it has moved so far that it is really an interstitial beside a vacancy. Only the nearest neighbours are listed, so longer bonds may be left out. HSE06 often makes so wide a gap too narrow, by a few tenths of an eV or, in the widest, by over 2 eV, so levels may lie further from one edge or both than is given, and one just inside the true gap may be missed. The edges' error also passes into the formation energies of charged states, and of those with a shallow or localised carrier.", "With two or more holes, this defect may have a lower structure than the search found, since the atoms around it can then bond or move in more ways than were tried. So the values that this is likeliest to change aren't given, and the others are for the structures that were found.", "The remaining notes are on the crystal's structure and ground state.", "The crystal lies 20 meV per atom above another structure of this formula, a measured one (COD 9009004) in space group Fm-3m."]}, "run_times": {"this_property": ["Our DFT code, r²SCAN single point (12 atoms, 54 k-points): 9 s on 4 vCPUs (AMD EPYC).", "Our DFT code, HSE06 single point (12 atoms, 45 k-points): 27 s on 16 vCPUs (AMD EPYC).", "Our DFT code, r²SCAN single point with band energies (12 atoms, 108 k-points, bands at 4 k-points): 12 s on 4 vCPUs (AMD EPYC).", "Our DFT code, r²SCAN DFPT Γ-point phonons, permittivity and Born charges with their ground state (12 atoms, 54 k-points, further k-points of its own for the field's response): 25 s on 16 vCPUs (AMD EPYC).", "pydefect, finite-size charge corrections, 27 runs: 1 to 4 s each on 4 vCPUs (AMD EPYC), summing to 68 s.", "Our DFT code, r²SCAN single point, 6 runs (48 atoms, 1 k-point): from 27 s to 1.8 min (spin-polarised) on 4 vCPUs (Intel Xeon), summing to 5.5 min.", "Its runs, timed or not, include those on the perfect crystal, and any on an element, but not those behind its hull of competing phases."]}}